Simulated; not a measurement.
{"formula": "YCuSnSe3", "space_group": "P2_1/m", "property": "Mössbauer parameters", "of": {"nucleus": "119Sn"}, "method": {"name": "r²SCAN", "program": "dft", "known_error": "In our tests its isomer shifts missed 27 measured ones by 0.12 mm/s on average, and its splittings were typically a quarter off, and too large for tin(II)."}, "notes": ["The parameters are for atoms at rest. Velocities are for the γ ray of 23.87 keV. The splitting has the sign of eQVzz, for the excited level's tabulated quadrupole moment Q of −132 mb (Stone, IAEA, INDC(NDS)-0833, 2021).", "The isomer shift is against CaSnO₃ or SnO₂, from the density at the nucleus by a straight line that is fitted to the measured shifts of 27 sites. How well it ranks similar crystals hasn't been tested.", "Spin–orbit coupling is left out, which can move the gradients at and beside Sn. In our tests it moved some heavy elements' by next to nothing, and Bi's in Bi₂Se₃ by over half.", "The remaining notes are on the crystal's structure and ground state.", "r²SCAN puts Cu's and Ag's filled d levels too high, so such a compound's gap is typically 0.6 to 1.1 eV too narrow, and can close."], "values": {"sites": {"Sn": {"isomer_shift_mm_per_s": 3.67, "quadrupole_splitting_mm_per_s": 0.51, "Vzz_1e21_V_per_m2": -5.99, "asymmetry": 0.39, "Vzz_axis": "at 53° to its shortest bond (to Se)"}}}, "structure": {"cell": {"a": 4.146, "b": 10.649, "c": 6.991, "beta": 106.7}, "sites": [["Y", "2a", 0, 0, 0], ["Cu", "2e", 0.4377, 0.25, 0.9417], ["Sn", "2e", 0.6023, 0.25, 0.5153], ["Se", "2e", 0.0638, 0.25, 0.158], ["Se", "4f", 0.3651, 0.0658, 0.724]], "relaxed_in": "r²SCAN", "starting_structure": "a calculated one from the Alexandria database"}, "ground_state": {"method": "r²SCAN", "program": "dft", "energy_above_hull_meV_per_atom": 31, "magnetic_order": "none"}, "notes_on_the_results": {"notes": ["By Löwdin's projections, Sn's valence shell holds 1.89 s and 1.65 p electrons, of which the p orbital along the axis of Vzz holds 0.62 electrons, and the two across it 0.52 each on average. These counts move charge from anions to cations, so they compare only between sites with like neighbours, and to about 0.03 electron. In our tests an imbalance of under 0.2 electron followed the gradient poorly. In a few test crystals an s electron was worth about +3.6 mm/s of shift, and a p electron −0.4."]}, "run_times": {"this_property": ["r²SCAN single point with electric field gradients (12 atoms, 144 k-points): 30 s on 4 vCPUs (AMD EPYC).", "r²SCAN single point (12 atoms, 144 k-points): 44 s on 4 vCPUs (AMD EPYC).", "Together these used 4.9 vCPU-minutes."]}}